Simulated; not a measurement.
{"formula": "Ba2SrIrO6", "space_group": "Fm-3m", "property": "electric field gradients and quadrupole couplings", "method": {"name": "r²SCAN", "program": "dft", "known_error": "In our tests on 74 crystals, none a known magnet or with a U, 83 quadrupole couplings lay typically 10% from the measured ones, but small ones can be far off, and in four salts with nearly degenerate d orbitals Fe's Mössbauer splittings were mostly 1.6 to 3 times too large."}, "notes": ["The gradients are for atoms at rest. Vzz is the tensor's principal value of largest size. A coupling is the size of eQVzz/h, for the isotope's tabulated quadrupole moment Q (Stone, IAEA, INDC(NDS)-0833, 2021).", "Spin–orbit coupling is left out, which can move the gradients at and beside Ir. In our tests it moved some heavy elements' by next to nothing, and Bi's in Bi₂Se₃ by over half.", "The gradients are those of the magnetic state, whose order, uneven filling of the orbitals or slight distortion can give a site a gradient or an asymmetry that the structure's symmetry forbids. Where it makes a site's atoms differ, the largest is given. An NQR line leaves out the hyperfine field of that order, which would split it.", "The remaining notes are on the crystal's structure and ground state.", "A real form can lie above another if it is made at high pressure or temperature. DFT can also misrank two forms, as r²SCAN puts rutile above anatase, and hcp Co above bcc.", "The magnetic orders were compared without spin–orbit coupling, which is strong on Ir, and can change which is lowest.", "r²SCAN can choose the wrong magnetic order, or give one to a crystal that really has none."], "caution": "The crystal's structure or ground state is in some doubt; see the notes after the results.", "values": {"sites": {"Ba": {"Vzz_1e21_V_per_m2": 0.38, "asymmetry": 0.01, "isotope": "137Ba", "quadrupole_coupling_size_MHz": 2.17, "highest_NQR_line_MHz": 1.08}, "Sr": {"Vzz_1e21_V_per_m2": -0.21, "asymmetry": 0.02, "isotope": "87Sr", "quadrupole_coupling_size_MHz": 1.58, "highest_NQR_line_MHz": 0.264}, "Ir": {"Vzz_1e21_V_per_m2": null}, "O": {"Vzz_1e21_V_per_m2": 5.81, "asymmetry": 0.03, "Vzz_axis": "along ⟨100⟩ (towards a neighbouring Ir)", "isotope": "17O", "quadrupole_coupling_size_MHz": 3.59, "highest_NQR_line_MHz": 1.08}}}, "structure": {"cell": {"a": 8.567}, "sites": [["Ba", "8c", 0.25, 0.25, 0.25], ["Sr", "4a", 0, 0, 0], ["Ir", "4b", 0.5, 0.5, 0.5], ["O", "24e", 0.2758, 0, 0]], "relaxed_in": "r²SCAN", "starting_structure": "a measured one from the Crystallography Open Database"}, "ground_state": {"method": "r²SCAN", "program": "dft", "energy_above_hull_meV_per_atom": 10, "magnetic_order": "antiferromagnetic", "kind_of_order_is_decided_in_this_method": false}, "notes_on_the_results": {"notes": ["In 10²¹ V/m², Vzz comes out as +0.02 (asymmetry 0.10) at Ir. That isn't given as a value, since this run lacks the harder PAW data that we use for that element.", "By Löwdin's projections, O's p orbital along the axis of Vzz holds 1.54 electrons, and the two across it 1.69 each on average. These counts move charge from anions to cations, so they compare only between sites with like neighbours, and to about 0.03 electron. So small an imbalance says little about the gradient.", "The remaining notes are on the crystal's structure and ground state.", "The crystal's relaxation began in space group R-3m with 10 atoms in the primitive cell, and ended within 0.03 Å of the higher symmetry of space group Fm-3m.", "The crystal lies 10 meV per atom above another structure of this formula, one from our own calculations in space group C2/m.", "The magnetic order is undecided, since the states that were compared may fill their orbitals differently.", "Without a U, the gap in r²SCAN of a compound with moments on an open d shell can be several times too narrow."]}, "run_times": {"this_property": ["r²SCAN single point with electric field gradients (20 atoms, 108 k-points, spin-polarised): 26 s on 16 vCPUs (Intel Xeon).", "r²SCAN single point (20 atoms, 108 k-points, spin-polarised): 22 s on 16 vCPUs (AMD EPYC).", "Together these used 13 vCPU-minutes."]}}